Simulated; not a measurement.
{"formula": "RbNa2TiF6", "space_group": "Pnnm", "property": "magnetic ground state among collinear orders", "method": {"name": "r²SCAN+U (U = 1.4 eV on Ti)", "program": "dft", "known_error": "On oxides and halides with a U in our tests, it told rightly whether a magnet has a net moment or is an antiferromagnet in 158 of 184, missed measured ordered moments by 0.3 μB on average, and gave an order to 10 of 11 that really have none. Its competing phases and elements may have used any of our builds. Put on one zero, their energies agreed within 0.13 meV per atom in nine of ten, but about one magnetic run in fifty ended in another state."}, "notes": ["The moments are spins alone, and a site's is that within a sphere whose radius is about 0.4 of its atom's shortest bond.", "In our tests on five chlorides and bromides, the gap in r²SCAN with a U was up to 1.5 eV too narrow. We have tested no fluoride, whose gap may be several eV too narrow.", "A U can give moments to a compound with one d electron that really has none, as it does the metal SrVO₃, and VO₂, whose ions really pair."], "caution": "Some of these results are doubtful; see the notes after them.", "values": {"magnetic_order": "ferromagnetic", "kind_of_order_is_decided_in_this_method": false, "net_moment_μB_per_formula_unit": 1.0, "magnetisation_T": 0.077, "site_moments_μB": {"Ti": 0.73}}, "structure": {"cell": {"a": 5.823, "b": 6.282, "c": 8.311}, "sites": [["Rb", "2a", 0, 0, 0], ["Na", "4f", 0, 0.5, 0.2106], ["Ti", "2b", 0, 0, 0.5], ["F", "4g", 0.1944, 0.3645, 0], ["F", "8h", 0.1289, 0.1979, 0.3362]], "relaxed_in": "r²SCAN+U (U = 1.4 eV on Ti)", "starting_structure": "a calculated one from the Alexandria database"}, "ground_state": {"method": "r²SCAN+U", "program": "dft", "energy_above_hull_meV_per_atom": 56}, "notes_on_the_results": {"notes": ["The lowest orders that were compared lie within 1 meV per magnetic atom of each other, so in this method the crystal would order only below about 10 K, if at all, unless other pairs of spins couple more strongly.", "The crystal's relaxation began in space group P2_1/c with 20 atoms in the primitive cell, and ended within 0.03 Å of the higher symmetry of space group Pnnm.", "The magnetic order is undecided, since the lowest states are too close to rank with confidence. One of them has opposed spins and no net moment, and the values are for another.", "This is the lowest state found from seven collinear starts. With the two compared states relaxed and with the full k-points, the best other state, in which the share of Ti–Ti pairs that are opposed is all at 5.77 Å, half at 5.96 Å and none at 6.25 Å, lies within 0.1 meV per Ti of it.", "The electrons with a U may settle in several states, and this is the lowest that a search found in this cell."]}}